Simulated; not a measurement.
{"formula": "YVO4", "space_group": "I4_1/amd", "property": "phonon-limited carrier mobility", "of": {"carriers": "electrons"}, "method": {"name": "Iterated Boltzmann equation with all phonons and electron–phonon matrix elements in PBEsol at the structure given, dipoles and quadrupoles included, on bands that our own script fitted to HSE06's, without spin–orbit coupling", "program": "ABINIT 10.8.3, and our DFT code for HSE06's bands", "known_error": "It leaves out defects and polarons, and in our tests on oxides of early transition metals, for KTaO₃'s and anatase's electrons, it gave five and eight times the measured mobilities."}, "notes": ["The conductivity mass is the harmonic mean over three axes.", "In an oxide whose conduction band is made of d states, as this one's may be, the electrons drag a distortion of the lattice along. This calculation leaves that out, and gave two such oxides five and eight times their measured mobilities.", "Values without an axis are means over directions.", "The acoustic phonons' share is that of the resistivity's mean over directions, on the coarser mesh of wavevectors.", "The remaining notes are on the crystal's structure and ground state.", "In our tests on thirteen oxides of pentavalent V, the gap in r²SCAN was from 13% narrower than the measured one to 30% wider, and more often wider."], "caution": "The crystal's structure or ground state is in some doubt; see the notes after the results.", "structure": {"origin_choice": 2, "cell": {"a": 7.129, "c": 6.284}, "sites": [["Y", "4a", 0, 0.75, 0.125], ["V", "4b", 0, 0.25, 0.375], ["O", "16h", 0, 0.066, 0.2014]], "relaxed_in": "r²SCAN", "starting_structure": "a measured one from the Crystallography Open Database"}, "values": {"drift_mobility_300K_cm2_per_V_s": 22, "drift_mobility_by_axis_300K_cm2_per_V_s": {"a": 19, "c": 27}, "weighted_mobility_300K_cm2_per_V_s": 26, "diffusion_coefficient_300K_cm2_per_s": 0.57, "momentum_relaxation_time_300K_fs": 14, "acoustic_branches_share_of_resistance_to_nearest_5_percent": 0, "conductivity_mass_300K_in_electron_masses": 1.2, "conductivity_mass_by_axis_300K_in_electron_masses": {"a": 1.3, "c": 0.93}, "density_of_states_mass_of_all_valleys_300K_in_electron_masses": 1.1, "effective_density_of_states_300K_1e19_per_cm3": 3.1, "modelled_seebeck_coefficient_at_1e18_per_cm3_300K_microvolt_per_K": -460, "modelled_highest_power_factor_300K_microwatt_per_cm_K2": 2.9, "electronic_permittivity": 3.8, "static_permittivity": 11.5, "highest_phonon_energy_meV": 120}, "measured": ["The measured static permittivity is 9.32, in the basal plane, for an electric field perpendicular to the optical axis, between 13 and 80 K, by microwave dielectric resonance, on a single crystal (Jacob et al., arXiv:1209.5255, 2012).", "A static permittivity can change greatly with temperature where a phonon is soft."], "ground_state": {"method": "r²SCAN", "program": "our DFT code", "energy_above_hull_meV_per_atom": 0, "magnetic_order": "none"}, "notes_on_the_results": {"notes": ["The electrons lie in one valley at Γ.", "The permittivities are PBEsol's, with its gap widened by 1.54 eV, as much as HSE06 widens it between PBEsol's edges. 1/ε∞ − 1/ε₀, together with the polar phonons' energy, sets how strongly those of long wavelength scatter. At shorter wavelengths the scattering keeps more of PBEsol's own screening.", "The Seebeck coefficient and the power factor are from a model with these carriers alone, in which the conductivity is a power of the energy, fitted to the Boltzmann equation's solution. The power factor is the highest within the doping that the model covers, at about 3 × 10¹⁹ per cm³. The model leaves out scattering by dopants, screening by their carriers, and phonon drag. In our tests on 19 samples of seven crystals, within the doping that it covers, it gave 0.3 to 1.4 times the measured Seebeck coefficients, and typically 0.8 times. It gave 1.2 to 6 times four measured power factors. Whether a crystal with so wide a gap can be doped that far isn't calculated.", "With PBEsol's own bands (conductivity mass 1.2 mₑ) and electronic permittivity (4.2), the mobility would be about the same. With a third as many wavevectors for the carriers, the mobility is 6% higher. That is for the mean. The coarser mesh gives 20 in the basal plane and 28 along c.", "The remaining notes are on the crystal's structure and ground state.", "Only estimates put some other structures of this formula higher, so one may still be lower. They rest on stored DFT results in our DFT code's r²SCAN and our DFT code's r²SCAN+rVV10, shifted by a fit to the scale of our DFT code's r²SCAN. Only the shift depends on structures that a learned potential relaxed."]}, "run_times": {"this_property": ["ABINIT, PBEsol search for band valleys with its ground state (12 atoms): 12 min on 32 vCPUs (AMD EPYC).", "ABINIT, PBEsol DFPT electron–phonon coupling with its ground state and iterative Boltzmann mobilities (12 atoms, 3×3×3 q-mesh, k-meshes up to 26×26×26 near the band edge): 2.3 h on 60 vCPUs (AMD EPYC)."]}}